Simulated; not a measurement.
{"formula": "Ag3Ni2RhO6", "space_group": "C2/m", "property": "plasma frequency and Fermi velocity", "method": {"name": "r²SCAN+U (U = 2.4 eV on Ni)", "program": "The DFT code and BoltzTraP2 26.3.1", "known_error": "In our tests on 28 metals, its plasma frequencies missed the measured ones by 13% in the median and were mostly too high, most of all in the magnets Fe and FeSn, at 1.7 and 2.6 times the measured."}, "notes": ["BoltzTraP2 interpolated the bands from 1208 irreducible k-points. The sums over the Fermi surface are at 300 K, without spin–orbit coupling. The plasma frequency is Drude's, unscreened. All electrons are taken to have one mean free path λ, which isn't calculated. Correlations that make electrons heavier are left out.", "These figures depend on the U, and this method can leave a real Mott insulator metallic.", "These are the figures of the magnetic order that is given, and can change much with that order.", "The remaining notes are on the crystal's structure and ground state.", "r²SCAN+U can choose the wrong magnetic order, or give one to a crystal that really has none."], "caution": "The crystal's structure or ground state is in some doubt; see the notes after the results.", "values": {"plasma_frequency_eV": 1.73, "rms_fermi_velocity_1e5_m_per_s": 1.97, "resistivity_times_mean_free_path_1e-16_ohm_m2": 34.9, "lowest_plasma_frequency_eV": 1.42, "highest_plasma_frequency_eV": 1.86, "resistivity_times_mean_free_path_along_best_axis_1e-16_ohm_m2": 30.3, "resistivity_times_mean_free_path_along_worst_axis_1e-16_ohm_m2": 44.8, "spin_polarisation_of_current_percent": 100}, "structure": {"cell": {"a": 5.251, "b": 8.903, "c": 6.191, "beta": 110.06}, "sites": [["Ag", "2a", 0, 0, 0], ["Ag", "4g", 0, 0.3316, 0], ["Ni", "4h", 0, 0.3341, 0.5], ["Rh", "2c", 0, 0, 0.5], ["O", "4i", 0.3969, 0, 0.6842], ["O", "8j", 0.0974, 0.1634, 0.3206]], "relaxed_in": "r²SCAN+U (U = 2.4 eV on Ni)", "starting_structure": "a calculated one from the Alexandria database"}, "ground_state": {"method": "r²SCAN+U", "program": "dft", "energy_above_hull_meV_per_atom": 91, "magnetic_order": "ferrimagnetic"}, "notes_on_the_results": {"notes": ["The plasma frequency is 1.42 eV at 3° from a and 1.86 across that direction, with a root mean square of 1.73.", "The resistivity times λ is 30.3 × 10⁻¹⁶ Ω m² along b, 32.7 at 6° from the normal to the ab plane and 44.8 at 6° from a, with a harmonic mean of 34.9.", "The mean plasma frequency is 1.73 eV for the majority spin and 0.00 eV for the minority spin, which add in squares. In these sums the two spins have 0.33 and 0.00 states per eV and atom. With one relaxation time, the current's spin polarisation is 100%, in favour of the majority spin.", "The remaining notes are on the crystal's structure and ground state.", "The crystal lies 91 meV per atom above another structure of this formula, one built by analogy with a form of Li₃Ni₂RhO₆, in space group C2/m too but with its atoms arranged differently.", "The crystal comes out as a metal with its U, which suits insulators: a U favours moments, and an order of charges or orbitals that would open a gap can be missed.", "The ground state leaves out spin–orbit coupling, which is strong on Rh, and can change or remove the moments, and with them the order and any gap."]}, "run_times": {"this_property": ["r²SCAN+U single point with band energies, 7 runs (12 atoms, 800 k-points, spin-polarised): from 36 s (bands at 402 k-points) to 90 s (bands at 403 k-points) on 16 vCPUs (Intel Xeon), summing to 7.2 min.", "BoltzTraP2, band interpolation and Boltzmann transport, 3 runs (12 atoms, 8 bands): from 5 s (160 irreducible k-points) to 10 s (1,208 irreducible k-points) on 4 vCPUs (AMD EPYC), summing to 22 s.", "Together these used 1.9 vCPU-hours."]}}